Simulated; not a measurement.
{"formula": "SrNbO3", "space_group": "Pm-3m", "property": "surface energy and work function", "of": {"face": "(1 0 0)", "termination": "half a plane of SrO, with NbO2 at 2.02 Å beneath it as cut"}, "method": {"name": "r²SCAN on a slab", "program": "dft", "known_error": "In our r²SCAN tests, work functions were 0.2 eV too low on average and up to 0.7 (37 faces of 16 crystals), and five elements' mean surface energies within 21% of measurement; compounds' are untested."}, "notes": ["The surface stress is rough: in our test on one face of a metal, it went from 0.8 to 1.9 N/m with the mesh and the thickness.", "The cut leaves half of one plane on each side, and a face that ends in a whole plane can have very different values.", "The cut breaks 36.8 Sr–O (2.86 Å) and 6.1 Nb–O (2.02 Å) bonds per nm², for the two new faces together.", "The slab is bare and stoichiometric. A learned potential (PET-OMat) chose its cut and starting positions, from which r²SCAN relaxed it. A reconstruction may have been missed, and no other thickness was tried.", "The remaining notes are on the crystal's structure and ground state.", "A measured crystal that otherwise matches it is reported with a distortion to a lower symmetry, which the calculated one lacks."], "values": {"surface_energy_J_per_m2": 1.43, "work_function_eV": 2.5, "tensile_surface_stress_averaged_over_directions_N_per_m": 0.9, "outer_atoms_move_out_from_slab_middle_A": {"Sr": -0.29, "O": -0.1}}, "structure": {"cell": {"a": 4.038}, "sites": [["Sr", "1a", 0, 0, 0], ["Nb", "1b", 0.5, 0.5, 0.5], ["O", "3c", 0, 0.5, 0.5]], "relaxed_in": "r²SCAN", "starting_structure": "a calculated one from the Materials Project", "slab": {"atoms": 40, "thickness_A": 16.2, "surface_cell": {"a": 4.04, "b": 8.08, "gamma": 90.0}}}, "ground_state": {"method": "r²SCAN", "program": "dft", "energy_above_hull_meV_per_atom": 4, "magnetic_order": "none"}, "notes_on_the_results": {"notes": ["Another cut of this face gives 1.31 J/m², as the mean of its two sides."]}, "run_times": {"this_property": ["The learned potential PET-OMat, screening and relaxations of candidate slabs, 3 runs (at most 112 atoms): from 79 s (1 face) to 3.0 min (7 faces) on 16 vCPUs (Intel Xeon), summing to 5.6 min.", "r²SCAN relaxation in a fixed cell, 7 runs (cell with vacuum): from 53 s (20 atoms, 81 k-points, 5 steps) to 19 min (60 atoms, 18 k-points, 20 steps) on 16 vCPUs, summing to 62 min.", "r²SCAN single point, 8 runs: from 16 s (10 atoms, 1,666 k-points) to 4.2 min (60 atoms, 42 k-points, cell with vacuum) on 16 vCPUs (AMD EPYC), summing to 11 min.", "r²SCAN single point, 5 runs: from 19 s (5 atoms, 3,332 k-points) to 58 s (5 atoms, 3,024 k-points) on 4 vCPUs (AMD EPYC), summing to 3.8 min.", "Together these used 21 vCPU-hours.", "These runs were for 7 cuts of its faces together."]}}